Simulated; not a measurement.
{"formula": "Ca4Bi2S", "space_group": "I4/mmm", "property": "electric field gradients and quadrupole couplings", "method": {"name": "r²SCAN+rVV10", "program": "dft", "known_error": "In our tests on 74 crystals, 83 quadrupole couplings of various elements lay typically 10% from the measured ones, and within 25% four times in five, though small ones can be far off."}, "notes": ["The gradients are for atoms at rest. Vzz is the tensor's principal value of largest size. A coupling is the size of eQVzz/h, for the isotope's tabulated quadrupole moment Q (Stone, IAEA, INDC(NDS)-0833, 2021, and for Bi arXiv:2503.19488). A site's number counts its element's sites in the structure's order. The gradients are calculated with harder PAW data than usual, which can change the gradients at elements other than Bi by about a tenth.", "Spin–orbit coupling is left out, which can move the gradients at and beside Bi. In our tests it moved some heavy elements' by next to nothing, and Bi's in Bi₂Se₃ by over half.", "The remaining notes are on the crystal's structure and ground state.", "Without spin–orbit coupling, the gap in r²SCAN+rVV10 of a compound of Pb, Bi or Po can be far wider than the real one, as it is in PbTe and Bi₂Te₃.", "With spin–orbit coupling a gap in r²SCAN+rVV10 is usually too narrow, so it needn't be nearer the real one than the gap without."], "structure": {"cell": {"a": 5.158, "c": 16.566}, "sites": [["Ca", "4c", 0, 0.5, 0], ["Ca", "4e", 0, 0, 0.1738], ["Bi", "4e", 0, 0, 0.3641], ["S", "2a", 0, 0, 0]], "relaxed_in": "r²SCAN+rVV10", "starting_structure": "a calculated one from the Alexandria database"}, "values": {"sites": {"Ca1": {"Vzz_1e21_V_per_m2": -5.26, "asymmetry": 0.11, "isotope": "43Ca", "quadrupole_coupling_size_MHz": 5.19, "highest_NQR_line_MHz": 1.11}, "Ca2": {"Vzz_1e21_V_per_m2": -3.27, "asymmetry": 0.0, "isotope": "43Ca", "quadrupole_coupling_size_MHz": 3.22, "highest_NQR_line_MHz": 0.69}, "Bi": {"Vzz_1e21_V_per_m2": -25.5, "asymmetry": 0.0, "Vzz_axis": "along c (towards a neighbouring Ca)", "isotope": "209Bi", "quadrupole_coupling_size_MHz": 260, "highest_NQR_line_MHz": 43.4}, "S": {"Vzz_1e21_V_per_m2": 4.2, "asymmetry": 0.0, "isotope": "33S", "quadrupole_coupling_size_MHz": 7.04, "highest_NQR_line_MHz": 3.52}}}, "ground_state": {"method": "r²SCAN+rVV10", "program": "dft", "energy_above_hull_meV_per_atom": 64, "magnetic_order": "none"}, "notes_on_the_results": {"notes": ["By Löwdin's projections, Bi's p orbital along the axis of Vzz holds 1.46 electrons, and the two across it 1.41 each on average. These counts move charge from anions to cations, so they compare only between sites with like neighbours, and to about 0.03 electron. In our tests an imbalance of under 0.2 electron followed the gradient poorly."]}, "run_times": {"this_property": ["r²SCAN+rVV10 single point with electric field gradients (7 atoms, 200 k-points, 800 eV cutoff): 31 s on 4 vCPUs (AMD EPYC).", "r²SCAN+rVV10 single point (7 atoms, 200 k-points): 15 s on 4 vCPUs (AMD EPYC).", "Together these used 3.1 vCPU-minutes."]}}